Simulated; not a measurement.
{"formula": "KMgP3O9", "space_group": "P-6c2", "property": "point defect", "of": {"defect": "Cl on O's site", "site": ["O", "12l", 0.0741, 0.4115, 0.12]}, "method": {"name": "r²SCAN supercell at one k-point, searched from several starting structures in PBEsol, corrected for its size, and set against HSE06's band edges", "program": "VASP 6.6.1, with our DFT code for the band edges and the permittivity, and pydefect 0.10.1 for the correction"}, "notes": ["Charges from +1 to −1 were calculated, in a supercell of 84 atoms whose images lie 9.8 Å apart. There, at one mean-value k-point, away from Γ, VASP relaxed twelve defect structures with PBEsol, and then, with r²SCAN, the best at each charge that the defect held. A relaxation stops, often at its first step in the second functional, once it is predicted to gain under 4 meV more in the first or 8 meV in the second, and that gain is counted. One that runs out of steps may have up to 50 meV left. The size correction (after Kumagai and Oba) uses a static permittivity of 4.9 to 5.3 by axis. Of two sites it is on the one that is lowest at a charge of +1, by 1.56 eV in PBEsol. Its other charges were started only there, and on another site its levels may differ.", "The remaining notes are on the crystal's structure and ground state.", "A real form can lie above another if it is made at high pressure or temperature. DFT can also misrank two forms, as r²SCAN puts rutile above anatase, and hcp Co above bcc.", "The gap in r²SCAN is typically 20 to 30% too narrow, by our tests."], "caution": "Some of these results are doubtful; see the notes after them.", "structure": {"cell": {"a": 6.623, "c": 9.822}, "sites": [["K", "2a", 0, 0, 0], ["Mg", "2c", "1/3", "2/3", 0], ["P", "6k", 0.4416, 0.049, 0.25], ["O", "6k", 0.4275, 0.2839, 0.25], ["O", "12l", 0.0741, 0.4115, 0.12]], "relaxed_in": "r²SCAN", "starting_structure": "a measured one from the Crystallography Open Database"}, "values": {"host_band_gap_eV": 7.01, "stable_charges": [1, -1], "transition_levels": [{"charges": "+1/-1", "above_valence_band_eV": 4.08, "below_conduction_band_eV": 2.93}], "formation_energy_with_fermi_level_at_valence_band_top_eV": {"+1": -1.65, "0": 2.83, "-1": 6.52}, "formation_energy_with_fermi_level_in_mid_gap_eV": 1.85, "growth_for_these_energies": {"favours_the_defect": "most", "chemical_potentials_from_elements_at_0_K_eV": {"Cl": -1.2, "O": -3.04}, "in_equilibrium_with": ["Cl₂ gas at 1000 K and 1 bar", "elemental P", "solid MgP₂O₆", "solid KCl from the Materials Project"]}, "capture_of_a_carrier": {"charge_before": -1, "captures": "hole", "zero_phonon_line_eV": 3.69, "relaxation_energy_eV": 1.62, "mean_phonon_energy_meV": null, "huang_rhys_factor": null, "classical_barrier_to_nonradiative_capture_eV": null, "emission_peak_if_radiative_eV": 2.06, "emission_width_at_300_K_eV": 0.78}}, "ground_state": {"method": "r²SCAN", "program": "our DFT code", "energy_above_hull_meV_per_atom": 6, "magnetic_order": "none"}, "notes_on_the_results": {"notes": ["Aligned by the mean electrostatic potential, HSE06's valence-band top lies 0.86 eV below r²SCAN's, and its conduction-band bottom 0.36 eV above r²SCAN's, whose gap is 5.80 eV with the supercell's settings. Unless it is said below, a deep level stays put while those edges move, so its depth changes by that edge's shift.", "The level (+1/−1) takes more than one electron at once (negative U), and there the charge 0 lies 0.40 eV higher.", "At a charge of +1, it has 1 P at 1.99 Å and 1 Mg at 2.77 Å, where O had 1 P at 1.49 Å and 1 Mg at 2.07 Å, and lies 0.9 Å off the site. At a charge of −1, it has 1 Mg at 2.33 Å and 1 K at 2.80 Å, where O had 1 P at 1.49 Å, 1 Mg at 2.07 Å and 1 K at 2.78 Å (of which 1 P is now 3.38 Å away), and lies 0.4 Å off the site, and one P atom has moved 1.7 Å away from the defect's site.", "At a charge of −1 the defect can capture a hole from the valence-band top, which frees 3.69 eV. The atoms then rearrange, by 12.4 amu^½ Å in mass-weighted distance, and give 1.62 eV to phonons, so the emission peaks at 2.06 eV. Of that relaxation, 0.41 eV is the correction for the cell's size, mostly for the ions' polarisation beyond it. The motion and its forces are only those within the cell. An atom moves by 1.5 Å or more, so that distance is too long if a like site lies nearer. By the forces that set off that motion, the phonons' mean energy is 51 meV, and so the Huang–Rhys factor is 32. That makes the band 0.68 eV wide at half its height in the cold, and 0.78 eV at 300 K. The two states' parabolas cross 0.66 eV up, which is the classical barrier to capture without light. Any error in HSE06's gap passes into these energies. This capture is at the level (0/−1), 3.69 eV above the valence-band top and 3.33 eV below the conduction-band bottom. That isn't among the levels above, since the state at a charge of 0 misses being stable by 0.40 eV where it comes nearest. In that state, with one unpaired electron and 90% of the atoms' spin on one P, one Cl and one O, it has 1 P at 2.34 Å, 1 O at 2.78 Å, 1 Mg at 2.90 Å and 1 K at 3.10 Å, where O had 1 P at 1.49 Å, 1 Mg at 2.07 Å, 1 K at 2.78 Å and 1 O at 2.89 Å, and lies 1.5 Å off the site. One pair of parabolas doesn't describe so long a move, so the phonons' energy, the Huang–Rhys factor and the barrier can't be trusted. The hole is taken from its band's edge, though by this method it first traps itself in this crystal, by 0.82 eV, which would lower the zero-phonon line by as much. In our tests in GaN, this method's emission peaks were 0.15 to 0.9 eV too low.", "Cl₂ and O₂ are taken as no richer than at 1000 K and 1 bar, and all else is at 0 K. With the Fermi level less than 1.65 eV above the valence-band top, or less than 0.50 eV below the conduction-band bottom, its energy is below zero, so it would form until it had pushed the Fermi level back. The supercell's shape and volume were held, and the strain around this Cl reaches its images, so the formation energies may be too high or too low.", "Only the nearest neighbours are listed, so longer bonds may be left out. HSE06 often makes so wide a gap too narrow, by a few tenths of an eV or, in the widest, by over 2 eV, so levels may lie further from one edge or both than is given, and one just inside the true gap may be missed. The edges' error also passes into the formation energies of charged states, and of those with a shallow or localised carrier.", "The remaining notes are on the crystal's structure and ground state.", "The crystal lies 6 meV per atom above another structure of this formula, one from our own calculations in space group R3."], "on_the_method": {"known_error": "Twenty donors' levels were 0.15 eV from measured ones on average, but the seven deeper than 0.1 eV were 0.4 off and the worst 1.4; formation energies were 0.5 eV off for Schottky and Frenkel pairs, nearly all in halides, and a like calculation of neutral oxygen vacancies was 0.8 eV off."}}, "run_times": {"this_property": ["Our DFT code, r²SCAN single point (28 atoms, 48 k-points): 18 s on 4 vCPUs (AMD EPYC).", "Our DFT code, HSE06 single point with band energies (28 atoms, 18 k-points, bands at 1 k-point): 48 s on 16 vCPUs (AMD EPYC).", "Our DFT code, r²SCAN single point with band energies (28 atoms, 75 k-points, bands at 4 k-points): 18 s on 4 vCPUs (AMD EPYC).", "Our DFT code, r²SCAN DFPT Γ-point phonons, permittivity and Born charges with their ground state (28 atoms, 48 k-points, further k-points of its own for the field's response): 70 s on 16 vCPUs (AMD EPYC).", "pydefect, finite-size charge corrections, 12 runs: 2 to 3 s each on 4 vCPUs, summing to 26 s.", "Its runs, timed or not, include those on the perfect crystal, and any on an element, but not those behind its hull of competing phases."]}}